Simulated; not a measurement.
{"material": "amorphous SiO₂/largely crystalline HfO₂ with an oxide layer of 75% Ce and 25% V", "family": "dipole layers between amorphous silica and largely crystalline hafnia", "design": {"dopant": "V", "codopant": "Ce", "share": 75}, "added_cations_1e14_per_cm2": {"Ce": 5.44, "V": 1.81}, "method": "Learned potentials made this structure. NEP89 quenched the two films, and PET-MAD relaxed them, and then, with every mass set to 25 u, melted the middle of the stack at 5000 K, held it at 3200 K for 4.5 ps, cooled it to 1400 K in 9 ps and then to 100 K, and relaxed it. r²SCAN at 500 eV (PAW, Γ point, dipole correction) then relaxed it for up to 12 steps, towards 0.12 eV/Å. Atoms tagged 0 stayed where the potentials put them, and those tagged 2 moved as one body. The undoped stacks' and crystalline oxides' values were calculated beforehand in the DFT code, with the same PAW files. A threshold shift is the vacuum step of a blank, which is the same stack with a layer of HfO₂, less this stack's.", "check_against_measurements": "This method missed its check: for six elements, differences between mean shifts were 0.32 V off, where 0.25 was allowed and predicting no change gives 0.44. That supports a large change's direction, and not its size. The other quantities are unchecked. No measured shift was compared for Ce. No measured shift was compared for V.", "limits": "There is no silicon channel, gate metal or fixed charge, and the layer was put at the interface by hand. The potentials have no explicit long-range electrostatics. PET-MAD's energies favour large dipoles more than r²SCAN's do, so it probably exaggerates differences between layers. The slab's free faces can set its gap. The melt's height is fixed by an assumed volume for each oxide, which the added thickness mostly repeats.", "note": "This is one small glass. Its step scatters from glass to glass by 0.6 to 1.2 V, depending on the layer, so only the mean of many is a prediction. A state's shares are as the DFT code divides it among the atoms, and another division would give other shares.", "zero_of_the_shifts": "The blank only adds HfO₂ to HfO₂, which should shift nothing, yet its vacuum step lies 0.26 ± 0.05 V from that of the stack with no layer, for an unknown cause. So the zero of these shifts is unsure by about that much, and those from the blank were mostly more negative than the measured ones.", "threshold_shift_of_all_cells_V": {"mean": -0.461, "standard_error": 0.061, "cells": 122, "mean_from_the_stack_with_no_layer": -0.198}, "r2SCAN": {"vacuum_step_hafnia_less_silica_eV": -1.596, "slab_gap_eV": 1.707, "highest_filled_state_shares": {"O": 0.91, "Si": 0.0, "Hf": 0.04, "Ce": 0.05, "V": 0.0}, "lowest_empty_state_shares": {"O": 0.04, "Si": 0.0, "Hf": 0.0, "Ce": 0.95, "V": 0.0}, "threshold_shift_V": 0.306, "largest_force_left_eV_per_angstrom": 0.082, "dopants": {"Ce": {"effective_coordination_number": 5.72, "oxygen_bond_angstrom": 2.282, "share_of_its_oxygens_on_Si": 0.2, "share_of_its_oxygens_on_Hf": 0.73}, "V": {"effective_coordination_number": 3.89, "oxygen_bond_angstrom": 1.71, "share_of_its_oxygens_on_Si": 0.12, "share_of_its_oxygens_on_Hf": 0.5}}, "Si_O_Si_bridges": 43, "oxygens_on_one_Si": 10, "O_O_bonds": 0}, "structure_from_the_learned_potentials": {"cell_angstrom": [10.5, 10.5, 30.0], "elements": "O Si O Si O O O Si Si Si Si O O O O O O O Si O O O O O O O O Si Si O O O Si Si Si Si O O O O O Si O Si Si O O Si O O O Si Si Si O O Si O O O O O O O O O O Si Si O O Si O O O Hf Hf O O O O Hf Hf O O Hf O O O Hf Hf O Hf O O O O O O Hf Hf Hf O Hf Hf O O O O O O O O O Hf Hf Hf O O O O Hf Hf O O O Hf O O Hf O Hf Hf O Hf O O O O Hf O O O O O Ce O Ce Ce O O O O O O Ce O O O O O O Ce O V O V Ce O", "tags": "0001110010001000011100110010001011000011000011100001111111001111101111101221112211222212211111211122221112111111111222212222221111212121221222221111111111111111111111111", "positions_angstrom": [[5.39, 8.342, 6.034], [2.246, 3.444, 6.117], [2.34, 6.485, 8.102], [3.593, 8.935, 11.129], [9.061, 5.209, 10.875], [9.583, 8.268, 15.921], [1.194, 2.421, 5.4], [0.856, 8.887, 6.616], [7.749, 4.438, 10.284], [4.861, 2.137, 6.732], [2.404, 6.354, 6.472], [0.125, 1.775, 7.725], [9.692, 9.54, 10.535], [1.341, 10.381, 6.178], [5.27, 7.155, 8.349], [6.27, 3.005, 6.744], [5.158, 4.375, 8.592], [2.973, 3.836, 9.916], [2.153, 1.073, 11.189], [6.773, 5.75, 16.033], [3.773, 2.955, 5.825], [7.704, 4.504, 8.628], [8.005, 10.37, 15.198], [3.854, 4.736, 12.183], [3.962, 6.274, 6.104], [1.108, 8.76, 8.213], [2.503, 8.084, 10.27], [6.443, 4.4, 7.597], [5.823, 9.786, 6.647], [7.312, 9.922, 6.058], [7.407, 0.33, 10.471], [1.628, 7.661, 5.878], [1.948, 0.919, 17.713], [5.395, 4.206, 11.88], [0.986, 2.712, 8.705], [5.941, 8.342, 9.205], [6.418, 5.698, 6.605], [5.719, 9.681, 8.276], [3.402, 0.057, 10.928], [4.184, 6.821, 14.538], [4.353, 1.982, 8.283], [0.433, 1.247, 6.221], [5.031, 0.62, 6.174], [8.786, 10.09, 6.611], [10.086, 10.242, 11.961], [5.067, 8.53, 10.567], [0.462, 3.324, 16.097], [1.553, 7.498, 9.115], [9.752, 8.802, 6.348], [9.444, 0.815, 5.759], [1.853, 4.984, 5.782], [2.6, 3.958, 11.504], [0.101, 5.134, 10.394], [3.121, 7.978, 14.182], [1.138, 0.134, 12.005], [3.794, 4.54, 16.159], [7.78, 1.478, 11.57], [5.128, 2.915, 10.829], [0.121, 3.906, 9.352], [8.699, 10.322, 8.226], [7.525, 8.326, 9.541], [6.421, 5.111, 10.955], [6.03, 1.582, 15.847], [0.392, 6.604, 9.792], [1.515, 1.627, 9.802], [2.088, 3.343, 7.716], [1.194, 4.806, 11.588], [8.337, 9.751, 9.683], [4.389, 3.204, 9.386], [7.863, 2.909, 10.817], [6.108, 4.051, 13.299], [5.295, 6.881, 6.747], [6.811, 1.405, 12.852], [7.813, 0.464, 24.596], [7.485, 9.214, 22.783], [5.312, 5.685, 20.24], [7.527, 4.866, 14.457], [1.067, 0.315, 16.493], [10.254, 0.469, 24.545], [4.956, 9.22, 22.586], [6.043, 7.52, 20.916], [4.049, 3.632, 17.972], [1.122, 3.964, 23.071], [2.562, 3.963, 24.598], [5.003, 7.468, 24.545], [8.959, 5.714, 24.171], [8.488, 3.782, 17.529], [7.813, 3.964, 24.6], [2.236, 2.214, 22.784], [0.118, 2.075, 20.401], [6.921, 9.193, 19.809], [8.881, 3.238, 20.119], [8.735, 9.775, 17.018], [6.447, 0.524, 20.839], [2.563, 0.463, 24.598], [5.495, 8.359, 16.61], [1.05, 3.955, 20.946], [9.134, 0.729, 19.859], [7.485, 2.215, 22.784], [3.707, 5.713, 24.172], [3.708, 9.212, 24.171], [6.372, 3.965, 23.073], [1.143, 7.717, 20.805], [8.666, 5.129, 20.716], [10.277, 9.226, 20.343], [2.235, 9.214, 22.783], [0.966, 0.323, 21.012], [5.837, 2.468, 18.697], [2.936, 7.008, 17.004], [3.948, 3.775, 20.041], [3.328, 1.746, 17.349], [8.576, 8.369, 20.555], [7.122, 0.084, 18.157], [2.195, 4.572, 18.274], [7.842, 1.964, 18.739], [1.122, 0.464, 23.072], [8.959, 2.214, 24.173], [10.254, 3.969, 24.542], [10.208, 2.221, 22.587], [10.09, 5.812, 19.578], [7.814, 7.464, 24.597], [1.123, 7.464, 23.07], [8.958, 9.214, 24.172], [2.563, 7.462, 24.596], [10.207, 9.223, 22.586], [10.206, 5.723, 22.586], [4.995, 2.085, 20.545], [7.43, 5.797, 19.418], [9.404, 5.533, 15.338], [1.645, 5.602, 19.903], [2.235, 5.712, 22.783], [4.865, 6.468, 16.4], [6.372, 7.464, 23.072], [7.806, 8.214, 18.005], [6.372, 0.463, 23.071], [5.007, 9.133, 19.074], [7.485, 5.713, 22.785], [10.254, 7.469, 24.542], [6.374, 4.04, 21.037], [3.708, 2.213, 24.173], [4.958, 2.22, 22.589], [5.003, 3.968, 24.544], [5.004, 0.466, 24.544], [4.956, 5.723, 22.588], [8.017, 6.365, 13.3], [4.827, 10.2, 16.772], [9.278, 1.136, 12.105], [8.727, 6.332, 17.507], [1.389, 8.631, 16.719], [0.484, 6.496, 17.294], [2.464, 2.431, 12.061], [5.49, 10.072, 14.491], [3.426, 6.591, 20.205], [5.071, 5.422, 18.251], [8.464, 3.029, 14.829], [1.754, 5.279, 16.147], [2.599, 9.952, 18.259], [10.318, 9.218, 18.328], [1.592, 7.29, 14.471], [3.094, 9.184, 15.308], [9.796, 9.168, 13.106], [3.675, 0.649, 20.564], [3.462, 9.065, 20.424], [9.072, 1.403, 17.145], [9.347, 2.938, 16.282], [3.346, 8.523, 12.673], [6.664, 0.725, 14.529], [9.754, 7.26, 13.936], [1.118, 1.839, 18.739]]}, "structure_after_r2SCAN": {"cell_angstrom": [10.5, 10.5, 30.0], "elements": "O Si O Si O O O Si Si Si Si O O O O O O O Si O O O O O O O O Si Si O O O Si Si Si Si O O O O O Si O Si Si O O Si O O O Si Si Si O O Si O O O O O O O O O O Si Si O O Si O O O Hf Hf O O O O Hf Hf O O Hf O O O Hf Hf O Hf O O O O O O Hf Hf Hf O Hf Hf O O O O O O O O O Hf Hf Hf O O O O Hf Hf O O O Hf O O Hf O Hf Hf O Hf O O O O Hf O O O O O Ce O Ce Ce O O O O O O Ce O O O O O O Ce O V O V Ce O", "tags": "0001110010001000011100110010001011000011000011100001111111001111101111101221112211222212211111211122221112111111111222212222221111212121221222221111111111111111111111111", "positions_angstrom": [[5.39, 8.342, 6.034], [2.246, 3.444, 6.117], [2.34, 6.485, 8.102], [3.598, 8.945, 11.099], [9.076, 5.195, 10.875], [9.6, 8.108, 15.859], [1.194, 2.421, 5.4], [0.856, 8.887, 6.616], [7.76, 4.429, 10.278], [4.861, 2.137, 6.732], [2.404, 6.354, 6.472], [0.125, 1.775, 7.725], [9.696, 9.52, 10.53], [1.341, 10.381, 6.178], [5.27, 7.155, 8.349], [6.27, 3.005, 6.744], [5.158, 4.375, 8.592], [2.981, 3.828, 9.905], [2.167, 1.078, 11.182], [6.788, 5.638, 15.955], [3.773, 2.955, 5.825], [7.704, 4.504, 8.628], [7.901, 10.154, 15.02], [3.883, 4.731, 12.152], [3.962, 6.274, 6.104], [1.108, 8.76, 8.213], [2.515, 8.097, 10.241], [6.443, 4.4, 7.597], [5.823, 9.786, 6.647], [7.312, 9.922, 6.058], [7.408, 0.313, 10.439], [1.628, 7.661, 5.878], [1.875, 0.834, 17.6], [5.418, 4.188, 11.866], [0.986, 2.712, 8.705], [5.941, 8.342, 9.205], [6.418, 5.698, 6.605], [5.719, 9.681, 8.276], [3.415, 0.068, 10.914], [4.178, 6.742, 14.378], [4.353, 1.982, 8.283], [0.433, 1.247, 6.221], [5.031, 0.62, 6.174], [8.786, 10.09, 6.611], [10.1, 10.231, 11.948], [5.079, 8.534, 10.572], [0.489, 3.187, 16.003], [1.553, 7.498, 9.115], [9.752, 8.802, 6.348], [9.444, 0.815, 5.759], [1.853, 4.984, 5.782], [2.625, 3.953, 11.488], [0.113, 5.127, 10.393], [3.097, 7.898, 14.096], [1.143, 0.149, 11.992], [3.738, 4.422, 15.982], [7.778, 1.458, 11.529], [5.144, 2.905, 10.814], [0.121, 3.906, 9.352], [8.699, 10.322, 8.226], [7.527, 8.31, 9.534], [6.438, 5.103, 10.952], [5.984, 1.403, 15.747], [0.403, 6.604, 9.813], [1.52, 1.635, 9.804], [2.088, 3.343, 7.716], [1.21, 4.793, 11.584], [8.343, 9.731, 9.671], [4.399, 3.199, 9.379], [7.878, 2.898, 10.801], [6.134, 4.003, 13.282], [5.295, 6.881, 6.747], [6.772, 1.375, 12.783], [7.69, 0.405, 24.419], [7.361, 9.155, 22.605], [5.134, 5.594, 20.046], [7.594, 4.762, 14.414], [1.073, 0.223, 16.33], [10.13, 0.41, 24.368], [4.833, 9.161, 22.409], [5.853, 7.462, 20.72], [4.011, 3.522, 17.8], [0.999, 3.905, 22.894], [2.438, 3.904, 24.421], [4.88, 7.41, 24.367], [8.835, 5.655, 23.994], [8.487, 3.637, 17.367], [7.689, 3.905, 24.423], [2.112, 2.155, 22.606], [0.039, 2.067, 20.243], [6.787, 9.072, 19.628], [8.75, 3.14, 19.949], [8.614, 9.623, 16.853], [6.342, 0.419, 20.667], [2.439, 0.404, 24.42], [5.496, 8.249, 16.396], [0.933, 3.946, 20.709], [9.062, 0.66, 19.706], [7.362, 2.156, 22.607], [3.584, 5.654, 23.995], [3.585, 9.154, 23.994], [6.249, 3.906, 22.895], [1.019, 7.702, 20.565], [8.382, 4.99, 20.604], [10.13, 9.239, 20.177], [2.111, 9.155, 22.606], [0.868, 0.296, 20.848], [5.786, 2.353, 18.53], [2.934, 6.907, 16.82], [3.955, 3.686, 19.872], [3.287, 1.608, 17.257], [8.451, 8.316, 20.372], [7.049, -0.043, 18.002], [2.16, 4.394, 18.096], [7.778, 1.848, 18.562], [0.998, 0.405, 22.895], [8.835, 2.156, 23.996], [10.13, 3.91, 24.364], [10.084, 2.162, 22.41], [9.806, 5.702, 19.469], [7.69, 7.405, 24.42], [0.999, 7.405, 22.892], [8.835, 9.155, 23.995], [2.439, 7.404, 24.418], [10.083, 9.164, 22.408], [10.083, 5.664, 22.409], [4.902, 1.949, 20.37], [7.257, 5.737, 19.244], [9.503, 5.444, 15.306], [1.395, 5.637, 19.533], [2.112, 5.654, 22.606], [4.855, 6.359, 16.22], [6.249, 7.405, 22.894], [7.684, 8.075, 17.844], [6.248, 0.404, 22.894], [4.875, 9.061, 18.834], [7.362, 5.654, 22.608], [10.13, 7.41, 24.365], [6.338, 4.015, 20.871], [3.584, 2.154, 23.996], [4.834, 2.161, 22.412], [4.879, 3.909, 24.367], [4.88, 0.407, 24.366], [4.833, 5.664, 22.41], [8.046, 6.262, 13.257], [4.749, 10.078, 16.634], [9.263, 1.108, 12.089], [8.711, 6.227, 17.482], [1.33, 8.55, 16.636], [0.594, 6.394, 17.549], [2.482, 2.432, 12.06], [5.386, 9.96, 14.276], [3.25, 6.519, 19.945], [4.976, 5.332, 18.066], [8.525, 2.913, 14.695], [1.7, 5.171, 16.056], [2.429, 9.857, 18.211], [10.178, 9.156, 18.166], [1.573, 7.2, 14.382], [3.074, 9.092, 15.23], [9.843, 9.156, 13.1], [3.562, 0.562, 20.376], [3.348, 8.947, 20.262], [9.017, 1.232, 16.96], [9.375, 2.773, 16.159], [3.299, 8.51, 12.621], [6.578, 0.573, 14.383], [9.767, 7.201, 13.839], [1.002, 1.776, 18.559]]}, "run_times": ["melt and quench of 2 cells with the learned potential PET-MAD, 64 runs (169 atoms): 2,076 to 7,426 s each on 4 vCPUs (AMD EPYC, Intel Xeon).", "r²SCAN relaxation, 126 runs (169 atoms): 527 to 4,284 s each on 16 vCPUs (AMD EPYC, Intel Xeon).", "HSE06 single point, 4 runs (169 atoms): 1,064 to 1,341 s each on 16 vCPUs (AMD EPYC, Intel Xeon).", "r²SCAN relaxation, with no result as it passed its time limit: 21,604 s on 16 vCPUs (Intel Xeon)."]}